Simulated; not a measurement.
{"formula": "TaSi2", "space_group": "P6_422", "property": "relaxed structure and ground state", "method": {"name": "rVV10", "program": "VASP 6.6.1", "in_general": "The crystal is relaxed with density functional theory in VASP, a plane-wave PAW code, using rVV10, a nonlocal van der Waals functional, with spin. DFT starts from a learned potential's guess (PET-MAD or PET-OMat) where that lies near the starting structure, and from the starting structure too where the guess goes far. A few collinear magnetic orders are tried wherever a moment survives, and the relaxation keeps the starting symmetry unless such an order lowers it. All this is at 0 K, for perfectly ordered crystals, without zero-point energy, spin–orbit coupling or a Hubbard U. VASP gives the energies, forces and stresses, and our own optimiser moves the atoms and the cell, with the stress corrected for the finite cutoff."}, "structure": {"cell": {"a": 4.829, "c": 6.621}, "sites": [["Ta", "3c", 0.5, 0, 0], ["Si", "6i", 0.1586, 0.3172, 0]], "relaxed_in": "rVV10", "starting_structure": "a measured one from the Crystallography Open Database", "before_relaxation": {"space_group": "P6_422", "cell": {"a": 4.784, "c": 6.57}, "sites": [["Ta", "3c", 0.5, 0, 0], ["Si", "6i", 0.159, 0.318, 0]]}}, "values": {"volume_Å3_per_atom": 14.85, "density_g_per_cm3": 8.84, "formation_energy_eV_per_atom": -0.335, "band_gap_eV": 0.0, "magnetic_order": "none"}, "measured": ["Measured at an unlisted temperature: a = 4.784 Å and c = 6.570 Å (Materials Research Society Symposia Proceedings 646 N4.3.1, 2001; COD 1532207). The relaxed volume is 2.7% larger. In the measured cell, the relaxed fractional coordinates put every atom within 0.01 Å of its measured place."], "notes_on_the_results": {"notes": ["Relaxed TaSi₂: space group P6_422, 9 atoms in the primitive cell, 14.85 Å³ per atom, 8.84 g/cm³", "Neighbours: Ta has 10 Si (4 at 2.63, 4 at 2.75 and 2 at 2.86 Å) and 4 Ta at 3.27 Å. Si has 5 Si (2 at 2.57, 1 at 2.65 and 2 at 2.86 Å) and 5 Ta (2 at 2.63, 2 at 2.75 and 1 at 2.86 Å).", "Formation energy: −0.335 eV per atom, from bcc Ta (space group Im-3m) and Si (space group Fd-3m).", "Magnetism: no moments. No lower state came from starting with parallel spins.", "Band gap (rVV10): none, so it is a metal. The density of states at the Fermi level, averaged over about 0.1 eV, is 0.36 per eV per atom."]}, "run_times": {"this_calculation": ["VASP, rVV10 single point, 4 runs (9 atoms): from 15 s (245 k-points, light settings) to 39 s (384 k-points) on 16 vCPUs (AMD EPYC), summing to 1.9 min.", "The learned potential PET-OMat, finite-difference Hessian to precondition DFT's relaxation, 2 runs (9 atoms): 11 s each on 4 vCPUs (AMD EPYC).", "VASP, rVV10 relaxation, 2 runs (9 atoms): 73 s (180 k-points, 4 steps) and 91 s (384 k-points, 3 steps) on 16 vCPUs (AMD EPYC).", "VASP, rVV10 single point with band energies (9 atoms, 384 k-points, bands at 100 k-points): 61 s on 16 vCPUs (AMD EPYC).", "Together these used 92 vCPU-minutes."]}}